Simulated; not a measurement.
{"formula": "BaGaSbF", "space_group": "P4/nmm", "property": "Mössbauer parameters", "of": {"nucleus": "121Sb"}, "method": {"name": "r²SCAN+rVV10", "program": "dft", "known_error": "In our tests its isomer shifts missed 16 measured ones by 0.5 mm/s on average, and its quadrupole couplings missed 83 measured ones of various elements, three of them Sb's, by 10% in the median."}, "notes": ["The parameters are for atoms at rest. Velocities are for the γ ray of 37.13 keV. The coupling is eQVzz, for the ground level's tabulated quadrupole moment Q of −543 mb (Stone, IAEA, INDC(NDS)-0833, 2021).", "The isomer shift is against InSb, from the density at the nucleus by a straight line that is fitted to the measured shifts of 16 sites. In our tests that line put InSb itself at +0.47 mm/s, and not at zero. How well it ranks similar crystals hasn't been tested.", "Spin–orbit coupling is left out, which can move the gradients at and beside Sb. In our tests it moved some heavy elements' by next to nothing, and Bi's in Bi₂Se₃ by over half."], "structure": {"origin_choice": 2, "cell": {"a": 4.839, "c": 8.3}, "sites": [["Ba", "2c", 0.25, 0.25, 0.3567], ["Ga", "2a", 0.75, 0.25, 0], ["Sb", "2c", 0.25, 0.25, 0.8366], ["F", "2b", 0.75, 0.25, 0.5]], "relaxed_in": "r²SCAN+rVV10", "starting_structure": "a calculated one from the Alexandria database"}, "values": {"sites": {"Sb": {"isomer_shift_mm_per_s": 0.12, "quadrupole_coupling_mm_per_s": 6.84, "Vzz_1e21_V_per_m2": -15.6, "asymmetry": 0, "Vzz_axis": "along c"}}}, "ground_state": {"method": "r²SCAN+rVV10", "program": "dft", "energy_above_hull_meV_per_atom": 59, "magnetic_order": "none"}, "notes_on_the_results": {"notes": ["By Löwdin's projections, Sb's valence shell holds 1.48 s and 3.46 p electrons, of which the p orbital along the axis of Vzz holds 1.29 electrons, and the two across it 1.09 each on average. These counts move charge from anions to cations, so they compare only between sites with like neighbours, and to about 0.03 electron. In our tests such counts followed large changes of a gradient, but not always those of about 10%. In a few test crystals an s electron was worth about −19 mm/s of shift, and a p electron +1."]}, "run_times": {"this_property": ["r²SCAN+rVV10 single point with electric field gradients, 2 runs (8 atoms): 10 s (968 k-points) and 13 s (2,016 k-points) on 16 vCPUs (AMD EPYC).", "r²SCAN+rVV10 single point (8 atoms, 432 k-points): 25 s on 4 vCPUs (Intel Xeon).", "Together these used 7.8 vCPU-minutes."]}}